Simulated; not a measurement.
{"formula": "CuScSn2S5", "space_group": "Cmc2_1", "property": "relaxed structure and formation energy", "method": {"name": "r²SCAN", "program": "dft", "known_error": "On compounds other than oxides and halides in our tests, it missed measured formation enthalpies by 0.06 eV per atom and volumes by 1.6% on average. Its competing phases and elements may have used any of our builds. Put on one zero, their energies agreed within 0.13 meV per atom in nine of ten, but about one magnetic run in fifty ended in another state."}, "notes": ["A learned potential took the relaxation's first steps, and DFT finished it. No distortion of lower symmetry was looked for, except any that an order of spins or orbitals brings, so the crystal may be unstable against one.", "The values with spin–orbit coupling rest on a further run, with no atom moved. All the others leave it out.", "The hull is built from a list of measured and predicted phases of these elements, in the same method. Most of those were relaxed by a learned potential and then loosely by DFT, which in a few left the potential's cell as it was.", "In our tests the cohesive energies of 22 transition metals missed by 0.4 eV per atom on average, and a compound carries its elements' errors in proportion.", "A label such as Sn1 counts that element's sites, in the structure's order.", "The formation energy is relative to fcc Cu, hcp Sc (ferromagnetic in r²SCAN, unlike the real metal; the moments lower that metal by about 40 meV per Sc atom), grey Sn and orthorhombic S₈.", "Our list of phases has no other structure of this formula, so none was compared.", "r²SCAN puts Cu's and Ag's filled d levels too high, so such a compound's gap is typically 0.6 to 1.1 eV too narrow, and can close."], "caution": "Some of these results are doubtful; see the notes after them.", "structure": {"cell": {"a": 3.697, "b": 16.913, "c": 12.879}, "sites": [["Cu", "4a", 0, 0.0802, 0], ["Sc", "4a", 0, 0.2968, 0.3698], ["Sn", "4a", 0, 0.3527, 0.0975], ["Sn", "4a", 0, 0.4395, 0.784], ["S", "4a", 0, 0.0221, 0.1571], ["S", "4a", 0, 0.1385, 0.3765], ["S", "4a", 0, 0.2091, 0.7237], ["S", "4a", 0, 0.2167, 1.001], ["S", "4a", 0, 0.4457, 0.402]], "relaxed_in": "r²SCAN", "before_relaxation": {"source": "a calculated one from the Alexandria database", "space_group": "Cmc2_1", "cell": {"a": 3.724, "b": 17.035, "c": 12.941}, "sites": [["Cu", "4a", 0, 0.0826, 0], ["Sc", "4a", 0, 0.2964, 0.3675], ["Sn", "4a", 0, 0.355, 0.0967], ["Sn", "4a", 0, 0.4403, 0.784], ["S", "4a", 0, 0.0213, 0.1551], ["S", "4a", 0, 0.1381, 0.3772], ["S", "4a", 0, 0.2093, 0.7222], ["S", "4a", 0, 0.2187, 0.9978], ["S", "4a", 0, 0.4441, 0.4018]]}}, "values": {"formation_energy_eV_per_atom": -0.867, "energy_above_hull_meV_per_atom": 81, "cohesive_energy_eV_per_atom": 4.11, "band_gap_eV": 0.34, "gap_is_direct": false, "least_direct_gap_eV": 0.53, "density_g_per_cm3": 4.18, "volume_Å3_per_atom": 22.37, "magnetic_order": "none", "formation_energy_with_spin_orbit_eV_per_atom": -0.862, "band_gap_with_spin_orbit_eV": 0.34, "least_direct_gap_with_spin_orbit_eV": 0.52, "dimensions_of_bonding": 3, "is_polar": true, "nearest_neighbours_Å": {"Cu–S": 2.25, "Sn–S": 2.46, "Sc–S": 2.51}, "neighbours": {"Cu": "4 S (1 at 2.25, 2 at 2.28 and 1 at 2.31 Å) and 2 Sc at 3.25 Å [CuS₄ tetrahedron, angles 101 to 116°]", "Sc": "6 S at 2.51 to 2.68 Å and 2 Cu at 3.25 Å [ScS₆ octahedron, angles 84 to 99°]", "Sn1": "3 S (1 at 2.61 and 2 at 2.67 Å) [SnS₃ trigonal pyramid]", "Sn2": "5 S (1 at 2.46, 2 at 2.55 and 2 at 2.56 Å) [SnS₅ square pyramid]", "S1": "1 Cu at 2.25 Å and 2 Sn at 2.55 Å", "S2": "2 Sn at 2.56 Å and 1 Sc at 2.68 Å", "S3": "2 Sc at 2.64 Å and 2 Sn at 2.67 Å", "S4": "1 Cu at 2.31 Å, 2 Sc at 2.51 Å and 1 Sn at 2.61 Å", "S5": "2 Cu at 2.28 Å, 1 Sn at 2.46 Å and 1 Sc at 2.55 Å"}, "shortest_distances_of_other_pairs_Å": {"Sc–Sn": 3.63, "Cu–Cu": 3.7, "Sc–Sc": 3.7, "Sn–Sn": 3.7}, "lowest_mixture_of_other_formulas": [{"formula": "Cu3SnS4", "space_group": "I-42m", "share_of_atoms": 0.296, "formation_energy_eV_per_atom": -0.435, "structure_is_from": "Alexandria"}, {"formula": "Sc2S3", "space_group": "Fddd", "share_of_atoms": 0.278, "formation_energy_eV_per_atom": -2.197, "structure_is_from": "the Materials Project"}, {"formula": "Sn2S3", "space_group": "Pnma", "share_of_atoms": 0.278, "formation_energy_eV_per_atom": -0.491, "structure_is_from": "the Materials Project"}, {"formula": "SnS", "space_group": "Pnma", "share_of_atoms": 0.148, "formation_energy_eV_per_atom": -0.488, "structure_is_from": "the Materials Project"}], "energy_above_that_mixture_meV_per_atom": 81}, "notes_on_the_results": {"notes": ["With a gap as narrow as this crystal's, r²SCAN can put the wrong valley lowest, as it does in Ge.", "Through its 4 S, Cu shares edges with 2 Sc, and corners with 2 Cu (Cu–S–Cu 108°) and 5 Sn. Through its 6 S, Sc shares edges with 2 Cu, 2 Sc and 1 Sn, and corners with 7 Sn. Through its 3 S, Sn1 shares an edge with 1 Sc, and corners with 1 Cu, 4 Sc and 2 Sn (Sn–S–Sn 87°). Through its 5 S, Sn2 shares edges with 2 Sn, and corners with 4 Cu and 3 Sc.", "No moments survive from a start with parallel spins.", "The band gap is indirect, from Γ to a point near k = (0.45, 1, 0). The least direct gap lies at a point near k = (0, 0.16, 0). Here k is in the reciprocal axes of the conventional cell."]}, "run_times": {"relaxation_and_ground_state": ["The learned potential PET-MAD, first guess at the structure, which DFT may not use (18 atoms): 15 s on 4 vCPUs (AMD EPYC).", "r²SCAN single point, 3 runs (18 atoms): from 17 s (40 k-points) to 33 s (24 k-points, spin-polarised) on 4 vCPUs (Intel Xeon), summing to 82 s.", "r²SCAN single point (18 atoms, 160 k-points): 16 s on 16 vCPUs (AMD EPYC).", "r²SCAN relaxation (18 atoms, 81 k-points, 9 steps): 30 s on 16 vCPUs (AMD EPYC).", "r²SCAN single point with band energies (18 atoms, 81 k-points, bands at 99 k-points): 23 s on 16 vCPUs (AMD EPYC).", "r²SCAN single point with band energies, 2 runs (18 atoms, 81 k-points): 24 s (bands at 8 k-points) and 32 s (bands at 10 k-points) on 4 vCPUs (Intel Xeon).", "r²SCAN+SOC single point with band energies (18 atoms, 40 k-points, bands at 11 k-points): 26 s on 16 vCPUs (AMD EPYC).", "Together these used 36 vCPU-minutes."]}}